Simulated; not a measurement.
{"formula": "CsPb2Br5", "space_group": "I4/mcm", "property": "relaxed structure and ground state", "method": {"name": "r²SCANh", "program": "dft", "in_general": "The crystal is relaxed with density functional theory in a plane-wave PAW code, using r²SCANh, a hybrid of r²SCAN with a tenth of exact exchange, with spin. DFT starts from a learned potential's guess (PET-MAD or PET-OMat) where that lies near the starting structure, and from the starting structure too where the guess goes far. A few collinear magnetic orders are tried wherever a moment survives, and the relaxation keeps the starting symmetry unless such an order lowers it. All this is at 0 K, for perfectly ordered crystals, without zero-point energy, spin–orbit coupling, a Hubbard U or long-range dispersion forces. Here r²SCAN relaxes each crystal first and searches its magnetic orders. r²SCANh then relaxes it again on a coarser k-mesh, and its energy is corrected to the usual mesh by the change that r²SCAN shows between the two. That leaves an error of about 2 meV per atom in an insulator, and up to 20 in a metal. Where both functionals give a crystal no moments and a gap of over 0.15 eV, and r²SCAN shows that the coarser mesh displaces its structure, that is corrected in the same way.", "caveats": ["Spin–orbit coupling, which is left out, may narrow this gap. In our tests on 186 insulators with lead, pooled over methods from PBE and r²SCAN to hybrids and G₀W₀, it took 0.3 eV off the gap in the median, and up to 1.4."]}, "values": {"volume_Å3_per_atom": 35.27, "density_g_per_cm3": 5.57, "formation_energy_eV_per_atom": -1.371, "band_gap_eV": 4.01, "least_direct_gap_eV": 4.28, "magnetic_order": "none"}, "structure": {"cell": {"a": 8.517, "c": 15.557}, "sites": [["Cs", "4a", 0, 0, 0.25], ["Pb", "8h", 0.169, 0.669, 0], ["Br", "4c", 0, 0, 0], ["Br", "16l", 0.1544, 0.6544, 0.3732]], "relaxed_in": "r²SCANh", "starting_structure": "a calculated one from the Materials Project", "before_relaxation": {"space_group": "I4/mcm", "cell": {"a": 8.537, "c": 15.586}, "sites": [["Cs", "4a", 0, 0, 0.25], ["Pb", "8h", 0.1674, 0.6674, 0], ["Br", "4c", 0, 0, 0], ["Br", "16l", 0.1538, 0.6538, 0.3736]]}}, "notes_on_the_results": {"notes": ["Relaxed CsPb₂Br₅: space group I4/mcm, 16 atoms in the primitive cell, 35.27 Å³ per atom, 5.57 g/cm³", "Neighbours: Cs has 10 Br (8 at 3.75 and 2 at 3.89 Å). Pb has 8 Br (2 at 2.90, 2 at 3.17 and 4 at 3.39 Å). Br1 has 4 Pb at 3.17 Å and 2 Cs at 3.89 Å. Br2 has 3 Pb (1 at 2.90 and 2 at 3.39 Å) and 2 Cs at 3.75 Å.", "Formation energy: −1.371 eV per atom, from bcc Cs (space group Im-3m), fcc Pb (space group Fm-3m) and solid Br₂ (space group Cmce).", "Magnetism: no moments.", "r²SCAN had relaxed the crystal to 35.34 Å³ per atom.", "Band gap (r²SCANh): 4.01 eV, indirect, from a point near k = (0.5, 0, 0) to the zone-boundary point k = (0, 0, 1). The least direct gap is 4.28 eV, at the zone-boundary point k = (0, 0, 1). Spin–orbit coupling, which is left out, may narrow this gap. In our tests on 186 insulators with lead, pooled over methods from PBE and r²SCAN to hybrids and G₀W₀, it took 0.3 eV off the gap in the median, and up to 1.4. On this structure r²SCAN's gap is 3.45 eV, and its least direct gap is 3.65 eV. Here k is in the reciprocal axes of the conventional cell."]}, "run_times": {"this_calculation": ["The learned potential PET-MAD, first guess at the structure, which DFT may not use (16 atoms): 8 s on 4 vCPUs (AMD EPYC).", "r²SCAN single point, 3 runs (16 atoms): from 7 s (9 k-points) to 15 s (75 k-points) on 4 vCPUs (AMD EPYC), summing to 32 s.", "r²SCAN relaxation (16 atoms, 16 k-points, 6 steps): 17 s on 4 vCPUs (AMD EPYC).", "r²SCAN relaxation (16 atoms, 75 k-points, 2 steps): 6 s on 16 vCPUs (AMD EPYC).", "r²SCANh relaxation (16 atoms, 9 k-points, 4 steps): 59 s on 16 vCPUs (Intel Xeon).", "r²SCAN single point with band energies, 2 runs (16 atoms, 16 k-points): 7 s (bands at 38 k-points) and 8 s (bands at 31 k-points) on 16 vCPUs (AMD EPYC).", "r²SCANh single point with band energies (16 atoms, 16 k-points, bands at 1 k-point): 34 s on 16 vCPUs (AMD EPYC).", "Together these used 34 vCPU-minutes."]}}